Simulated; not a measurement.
{"formula": "C4H4CaO6", "space_group": "C2/c", "property": "point defect", "of": {"defect": "C vacancy", "site": ["C", "8f", 0.1656, 0.1863, 0.7763]}, "method": {"name": "HSE06 supercell at one k-point, with the atoms held where r²SCAN+rVV10 left them after a search in PBEsol, and corrected for its size", "program": "VASP 6.6.1, with our DFT code for the band gap and the permittivities, and pydefect 0.10.1 for the correction"}, "notes": ["Only the nearest neighbours are listed, so longer bonds may be left out.", "The remaining notes are on the crystal's structure and ground state.", "The gap in r²SCAN+rVV10 is typically 20 to 30% too narrow, by our tests."], "caution": "Some of these results are doubtful; see the notes after them.", "structure": {"cell": {"a": 17.462, "b": 7.839, "c": 9.404, "beta": 121.6}, "sites": [["Ca", "8f", 0.1249, 0.2308, 0.2989], ["H", "8f", 0.0745, 0.4044, 0.8511], ["H", "8f", 0.1313, 0.1044, 0.9347], ["H", "8f", 0.1549, 0.4186, 0.6509], ["H", "8f", 0.2298, 0.2237, 0.8866], ["C", "8f", 0.0262, 0.305, 0.5317], ["C", "8f", 0.1146, 0.351, 0.6906], ["C", "8f", 0.1656, 0.1863, 0.7763], ["C", "8f", 0.1886, 0.088, 0.6638], ["O", "8f", 0.0329, 0.2305, 0.419], ["O", "8f", 0.0482, 0.3393, 0.9859], ["O", "8f", 0.1048, 0.4605, 0.7988], ["O", "8f", 0.1152, 0.0805, 0.8193], ["O", "8f", 0.1695, 0.0676, 0.1419], ["O", "8f", 0.2261, 0.1683, 0.5999]], "relaxed_in": "r²SCAN+rVV10", "starting_structure": "a measured one from the Crystallography Open Database"}, "values": {"host_band_gap_eV": 6.31, "stable_charges": null, "transition_levels": [{"charges": "+2/0", "above_valence_band_eV": 1.43, "below_conduction_band_eV": 4.88}, {"charges": "0/-2", "above_valence_band_eV": null, "below_conduction_band_eV": null}]}, "ground_state": {"method": "r²SCAN+rVV10", "program": "our DFT code", "energy_above_hull_meV_per_atom": 133, "magnetic_order": "none"}, "notes_on_the_results": {"notes": ["Charges from +2 to −2 were calculated, in a supercell of 120 atoms whose images lie 9.6 Å apart. There, at one mean-value k-point, away from Γ, VASP relaxed eleven defect structures with PBEsol, and then, with r²SCAN+rVV10, the best at each charge that the defect held. A relaxation stops, often at its first step in the second functional, once it is predicted to gain under 4 meV more in the first or 8 meV in the second, and that gain is counted. One that runs out of steps may have up to 50 meV left. The size correction (after Kumagai and Oba) uses a static permittivity of 4.7 to 5.5 by axis. Of two sites it is on the one that is lowest at a charge of 0, by 3.30 eV in PBEsol. Its other charges were started only there, and on another site its levels may differ. Of the four sites that C has, only three were calculated.", "VASP then ran HSE06 on five of the defect's structures and on the perfect cell, with the atoms held. Those are the states that were stable in r²SCAN or might become so, and the hybrid hasn't tested any other charge. The valence-band top is the perfect cell's highest level, moved by r²SCAN's step from its k-point to the true top, and the gap of 6.3 eV is HSE06's by our DFT code.", "The study in r²SCAN has these doubts. At a charge of −2, but for the move of the conduction-band bottom to HSE06's, electrons are bound hardly more deeply than in the perfect crystal, if at all, and may lie on the host. So that charge isn't counted. Whether a charge more negative than 0 is stable isn't known, since that turns on an energy that this method can't give. The hybrid ran only on its structures, so a level beside a charge of −2 isn't settled here either.", "As the Fermi level rises through the gap, the defect's charge seems to go from +2 to 0, then −2. (+2/0) lies 1.43 eV above the valence-band top and 4.88 eV below the conduction-band bottom. It takes more than one electron at once (negative U), and there the charge +1 lies 0.93 eV higher. (0/−2) isn't settled, and came out 5.42 eV above the valence-band top and 0.89 eV below the conduction-band bottom. It takes more than one electron at once (negative U), and there the charge −1 lies 0.38 eV higher.", "Counting from the valence-band top, the study from r²SCAN+rVV10's energies, in the same gap, has (+2/0) at 1.44 eV; (0/−2) at 5.21 eV. Not all of that study's levels are settled.", "At a charge of 0, one H atom nearby moves 1.4 Å, and then has 1 C at 1.11 Å, while one other H atom moves 0.9 Å towards the site, and 4 atoms have between them formed 1 C–H bond of 1.11 Å and 1 C–O bond of 1.42 Å. At a charge of −2, one H atom nearby moves 1.2 Å, and then has 1 C at 1.10 Å, while one other H atom moves 0.6 Å towards the site. At a charge of +2, one H atom nearby moves 1.0 Å, and then has 1 O at 0.97 Å, while 2 other H atoms move 0.7 to 0.9 Å away from the site, and 4 atoms have between them formed 2 H–O bonds of 0.97 to 1.00 Å.", "It didn't settle on every site, so a lower one may have been missed.", "HSE06 often makes so wide a gap too narrow, by a few tenths of an eV or, in the widest, by over 2 eV, so levels may lie further from one edge or both than is given, and one just inside the true gap may be missed."], "on_the_method": {"known_error": "This sort of defect wasn't checked systematically, but donors' levels deeper than 0.1 eV were 0.3 eV from measured ones on average, and anion vacancies' 0.5 eV."}}, "run_times": {"this_property": ["Our DFT code, r²SCAN single point, 2 runs (60 atoms): 9 s (24 k-points) and 16 s (72 k-points) on 16 vCPUs (AMD EPYC).", "Our DFT code, r²SCAN single point with band energies, 4 runs (60 atoms): from 12 s (24 k-points, bands at 15 k-points) to 33 s (24 k-points, bands at 64 k-points) on 16 vCPUs, summing to 75 s.", "Our DFT code, HSE06 single point (60 atoms, 16 k-points): 1.9 min on 16 vCPUs (AMD EPYC).", "Our DFT code, r²SCAN DFPT Γ-point phonons, permittivity and Born charges with their ground state (60 atoms, 24 k-points, further k-points of its own for the field's response): 5.1 min on 16 vCPUs (Intel Xeon).", "pydefect, finite-size charge corrections, 16 runs: 2 to 3 s each on 4 vCPUs (AMD EPYC), summing to 37 s.", "Its runs, timed or not, include those on the perfect crystal, and the semilocal search for the defect's structures."]}}